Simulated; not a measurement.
{"formula": "Ca3Al2N4", "space_group": "C2/c", "property": "point defect", "of": {"defect": "interstitial N"}, "method": {"name": "HSE06 supercell at one k-point, with the atoms held where r²SCAN left them after a search in PBEsol, and corrected for its size", "program": "VASP 6.6.1, with our DFT code for the band gap and the permittivities, and pydefect 0.10.1 for the correction", "known_error": "This sort of defect wasn't checked systematically, but donors' levels deeper than 0.1 eV were 0.3 eV from measured ones on average, and anion vacancies' 0.5 eV; it binds localised holes less deeply than our study in r²SCAN, by up to 2 eV in the widest gaps."}, "notes": ["Charges from +3 to −3 were calculated, in a supercell of 72 atoms whose images lie 9.9 Å apart. There, at one mean-value k-point, away from Γ, VASP relaxed 24 defect structures with PBEsol, and then, with r²SCAN, the best at each charge that the defect held. A relaxation stops, often at its first step in the second functional, once it is predicted to gain under 4 meV more in the first or 8 meV in the second, and that gain is counted. One that runs out of steps may have up to 50 meV left. The size correction (after Kumagai and Oba) uses a static permittivity of 15 to 20 by axis.", "Each charge's spin was chosen in PBEsol, at a k-point that splits degenerate levels, so a higher one may be the true one. Only its likeliest places were calculated, so a lower one may have been missed. Only the nearest neighbours are listed, so longer bonds may be left out.", "The remaining notes are on the crystal's structure and ground state.", "The gap in r²SCAN is typically 20 to 30% too narrow, by our tests."], "caution": "Some of these results are doubtful; see the notes after them.", "structure": {"cell": {"a": 10.553, "b": 8.23, "c": 5.495, "beta": 92.14}, "sites": [["Ca", "4e", 0, 0.1014, 0.25], ["Ca", "8f", 0.1157, 0.362, 0.546], ["Al", "8f", 0.2047, 0.1187, 0.912], ["N", "8f", 0.1221, 0.319, 0.0194], ["N", "8f", 0.1632, 0.0734, 0.5817]], "relaxed_in": "r²SCAN", "starting_structure": "a measured one from the Crystallography Open Database"}, "values": {"host_band_gap_eV": 3.75, "stable_charges": null, "transition_levels": [{"charges": "+2/+1", "above_valence_band_eV": null, "below_conduction_band_eV": null}, {"charges": "+1/0", "above_valence_band_eV": null, "below_conduction_band_eV": null}, {"charges": "0/-1", "above_valence_band_eV": null, "below_conduction_band_eV": null}]}, "ground_state": {"method": "r²SCAN", "program": "our DFT code", "energy_above_hull_meV_per_atom": 0, "magnetic_order": "none"}, "notes_on_the_results": {"notes": ["VASP then ran HSE06 on seven of the defect's structures and on the perfect cell, with the atoms held. Those are the states that were stable in r²SCAN or might become so, and the hybrid hasn't tested any other charge. The valence-band top is the perfect cell's highest level, moved by r²SCAN's step from its k-point to the true top, and the gap of 3.7 eV is HSE06's by our DFT code.", "The study in r²SCAN has these doubts. A separate search, for the crystal's doping limits, found this defect lower, with a formation energy at the valence-band top of 1.69 eV at a charge of +1. So which charges are stable isn't settled, nor is any level or energy that this undercuts. The hybrid ran only on its structures, so a level beside a charge of +2, +1 and 0 isn't settled here either.", "As the Fermi level rises through the gap, the defect's charge seems to go from +2 to +1, then 0, then −1. (+2/+1) isn't settled, and came out 0.41 eV above the valence-band top and 3.34 eV below the conduction-band bottom. (+1/0) isn't settled, and came out 0.69 eV above the valence-band top and 3.06 eV below the conduction-band bottom. (0/−1) isn't settled, and came out 1.71 eV above the valence-band top and 2.04 eV below the conduction-band bottom.", "Counting from the valence-band top, the study from r²SCAN's energies, in the same gap, has (+2/+1) at 0.62 eV; (+1/0) unsettled at 0.66 eV; (0/−1) at 1.76 eV. That study's energy at a charge of 0 isn't plain r²SCAN's, whose self-interaction tends to spread a carrier. The trapped hole's energy is taken from its orbital, as calculated in the same structure without that carrier. Not all of that study's levels are settled.", "At a charge of −1, it has 1 N at 1.49 Å. At a charge of 0, with one unpaired electron and 83% of the atoms' spin on two N, it has 1 N at 1.39 Å. At a charge of +1, it has 1 N at 1.29 Å, and one N atom has moved 0.7 Å away from it. At a charge of +2, with one unpaired electron and 74% of the atoms' spin on two N, it has 1 N at 1.22 Å.", "At a charge of +2, HSE06 leaves a force of 1.7 eV/Å, net of any in the perfect cell, on an atom, so that state might gain up to some tenths of an eV by relaxing. With self-interaction taken out, the study in r²SCAN traps a hole 1.76 eV from the valence-band top, at a charge of 0. Methods can differ by half an eV or more on such a carrier, even on one structure.", "HSE06 often makes so wide a gap too narrow, by a few tenths of an eV or, in the widest, by over 2 eV, so levels may lie further from one edge or both than is given, and one just inside the true gap may be missed.", "Another form of this crystal is 5 meV per atom lower, so this one may be unstable to a distortion that this supercell can't hold."]}, "run_times": {"this_property": ["Our DFT code, r²SCAN single point (18 atoms, 48 k-points): 7 s on 4 vCPUs (AMD EPYC).", "Our DFT code, HSE06 single point with band energies (18 atoms, 50 k-points, bands at 2 k-points): 86 s on 16 vCPUs (AMD EPYC).", "Our DFT code, r²SCAN single point with band energies (18 atoms, 90 k-points, bands at 4 k-points): 13 s on 4 vCPUs (AMD EPYC).", "Our DFT code, r²SCAN DFPT Γ-point phonons, permittivity and Born charges with their ground state (18 atoms, 72 k-points, further k-points of its own for the field's response): 33 s on 16 vCPUs (AMD EPYC).", "pydefect, finite-size charge corrections, 38 runs: 2 to 3 s each on 4 vCPUs, summing to 91 s.", "Its runs, timed or not, include those on the perfect crystal, and the semilocal search for the defect's structures."]}}